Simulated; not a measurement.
{"formula": "Ra2LuMoO6", "space_group": "Immm", "property": "electric field gradients and quadrupole couplings", "method": {"name": "r²SCAN+U (U = 2.7 eV on Mo)", "program": "dft", "known_error": "In our tests on 74 crystals, none a known magnet or with a U, 83 quadrupole couplings lay typically 10% from the measured ones, but small ones can be far off, and in four salts with nearly degenerate d orbitals Fe's Mössbauer splittings were mostly 1.6 to 3 times too large."}, "notes": ["The gradients are for atoms at rest. Vzz is the tensor's principal value of largest size. A coupling is the size of eQVzz/h, for the isotope's tabulated quadrupole moment Q (Stone, IAEA, INDC(NDS)-0833, 2021). A site's number counts its element's sites in the structure's order.", "Spin–orbit coupling is left out, which can move the gradients at and beside Lu. In our tests it moved some heavy elements' by next to nothing, and Bi's in Bi₂Se₃ by over half.", "We haven't compared a gradient at Ra with measurement, so the known error doesn't cover it.", "The gradients are those of the magnetic state, whose order, uneven filling of the orbitals or slight distortion can give a site a gradient or an asymmetry that the structure's symmetry forbids. Where it makes a site's atoms differ, the largest is given. An NQR line leaves out the hyperfine field of that order, which would split it.", "The remaining notes are on the crystal's structure and ground state.", "Nearly all the compounds of Ra from which the hull is built are copies of like elements' compounds, so a missing competing phase is likelier than usual.", "The gap in r²SCAN+U may be too narrow, but a U on Mo or W can also open a gap in a crystal that is really a metal.", "r²SCAN+U can choose the wrong magnetic order, or give one to a crystal that really has none.", "A U can give moments to a compound with one d electron that really has none, as it does the metal SrVO₃, and VO₂, whose ions really pair.", "With a U, an order of the d orbitals can distort a crystal far more than it really does."], "caution": "Some of these results are doubtful; see the notes after them.", "structure": {"cell": {"a": 5.908, "b": 5.971, "c": 8.48}, "sites": [["Ra", "4i", 0, 0, 0.2508], ["Lu", "2b", 0, 0.5, 0.5], ["Mo", "2d", 0.5, 0, 0.5], ["O", "4j", 0.5, 0, 0.2609], ["O", "8n", 0.233, 0.2626, 0]], "relaxed_in": "r²SCAN+U (U = 2.7 eV on Mo)", "starting_structure": "a guess, made by putting other elements into another crystal's structure, with its cell estimated from like compounds, by learned potentials and a fit to DFT's volumes"}, "values": {"sites": {"Ra": {"Vzz_1e21_V_per_m2": -6.63, "asymmetry": 0.31}, "Lu": {"Vzz_1e21_V_per_m2": -3.97, "asymmetry": 0.44, "isotope": "175Lu", "quadrupole_coupling_size_MHz": 335, "highest_NQR_line_MHz": 70.3}, "Mo": {"Vzz_1e21_V_per_m2": 13.6, "asymmetry": 0.47, "isotope": "95Mo", "quadrupole_coupling_size_MHz": 7.23, "highest_NQR_line_MHz": 2.08}, "O1": {"Vzz_1e21_V_per_m2": -3.16, "asymmetry": 0.81, "Vzz_axis": "along a", "isotope": "17O", "quadrupole_coupling_size_MHz": 1.95, "highest_NQR_line_MHz": 0.533}, "O2": {"Vzz_1e21_V_per_m2": 1.84, "asymmetry": 0.9, "Vzz_axis": "towards a neighbouring Mo", "isotope": "17O", "quadrupole_coupling_size_MHz": 1.14, "highest_NQR_line_MHz": 0.306}}}, "ground_state": {"method": "r²SCAN+U", "program": "dft", "energy_above_hull_meV_per_atom": 0, "magnetic_order": "antiferromagnetic"}, "notes_on_the_results": {"notes": ["By Löwdin's projections, O1's p orbital along the axis of Vzz holds 1.71 electrons, and the two across it 1.63 each on average; O2's p orbital along the axis of Vzz holds 1.62 electrons, and the two across it 1.67 each on average. These counts move charge from anions to cations, so they compare only between sites with like neighbours, and to about 0.03 electron. In our tests an imbalance of under 0.2 electron followed the gradient poorly.", "Where the asymmetry is near 1, Vzz's sign and axis say little.", "The remaining notes are on the crystal's structure and ground state.", "The crystal's relaxation began in space group Fm-3m with 10 atoms in the primitive cell, and didn't keep that symmetry.", "The electrons with a U may settle in several states, and this is the lowest that a search found in this cell."]}, "run_times": {"this_property": ["r²SCAN+U single point with electric field gradients (20 atoms, 200 k-points, spin-polarised): 66 s on 16 vCPUs (Intel Xeon).", "r²SCAN+U single point (20 atoms, 200 k-points, spin-polarised): 1.9 min on 16 vCPUs (Intel Xeon).", "Together these used 48 vCPU-minutes."]}}